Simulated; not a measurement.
{"formula": "TaNi6Cu5", "space_group": "P2/m", "property": "Bader charges", "method": {"name": "r²SCAN, with Bader's analysis of the density", "program": "our DFT code", "known_error": "In our tests on over 100 crystals, our DFT code's and VASP's mean charges of an element differed by 0.01 e in the median, and by about 0.3 e at most, in perchlorates, where our DFT code's match a calculation with all the electrons."}, "notes": ["Sites are numbered by element in the order of the structure's list, and are given only where an element's atoms differ by 0.05 e or more.", "A Bader charge is not an oxidation state: in a salt it's usually smaller, and in an alloy it also counts how the atoms share the space.", "Our own script averages the atoms' charges, and gives any maximum of the density on a bond between two like atoms of a non-metal or metalloid to those atoms.", "Electrons between the atoms, as in an electride, count as an atom's unless the density has a maximum there.", "The values leave out spin–orbit coupling."], "values": {"mean_charges_e": {"Ta": 1.29, "Ni": -0.2, "Cu": -0.02}, "charges_of_unlike_sites_e": {"Ni1": -0.27, "Ni2": -0.16, "Cu1": -0.13, "Cu2": -0.03, "Cu3": 0.04}, "mean_basin_volumes_Å3": {"Ta": 12.5, "Ni": 11.5, "Cu": 11.1}}, "structure": {"cell": {"a": 4.272, "b": 5.215, "c": 6.158, "beta": 94.51}, "sites": [["Ta", "1a", 0, 0, 0], ["Ni", "2j", 0.5, 0.257, 0], ["Ni", "4o", 0.1539, 0.2527, 0.3351], ["Cu", "1b", 0, 0.5, 0], ["Cu", "2m", 0.3495, 0, 0.6638], ["Cu", "2n", 0.344, 0.5, 0.6679]], "relaxed_in": "r²SCAN", "starting_structure": "a calculated one from the Alexandria database"}, "ground_state": {"method": "r²SCAN", "program": "our DFT code", "energy_above_hull_meV_per_atom": 79, "magnetic_order": "none"}, "run_times": {"this_property": ["Our DFT code, r²SCAN single point with Bader charges (12 atoms, 648 k-points): 58 s on 16 vCPUs (Intel Xeon)."]}}